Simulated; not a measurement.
{"material": "amorphous SiO₂/largely crystalline HfO₂ with an oxide layer of 75% Sr and 25% Sc", "family": "dipole layers between amorphous silica and largely crystalline hafnia", "design": {"dopant": "Sc", "codopant": "Sr", "share": 75}, "added_cations_1e14_per_cm2": {"Sc": 1.81, "Sr": 5.44}, "method": "Learned potentials made this structure. NEP89 quenched the two films, and PET-MAD relaxed them, and then, with every mass set to 25 u, melted the middle of the stack at 5000 K, held it at 3200 K for 4.5 ps, cooled it to 1400 K in 9 ps and then to 100 K, and relaxed it. r²SCAN at 500 eV (PAW, Γ point, dipole correction) then relaxed it for up to 12 steps, towards 0.12 eV/Å. Atoms tagged 0 stayed where the potentials put them, and those tagged 2 moved as one body. The undoped stacks' and crystalline oxides' values were calculated beforehand in the DFT code, with the same PAW files. A threshold shift is the vacuum step of a blank, which is the same stack with a layer of HfO₂, less this stack's.", "check_against_measurements": "This method missed its check: for six elements, differences between mean shifts were 0.32 V off, where 0.25 was allowed and predicting no change gives 0.44. That supports a large change's direction, and not its size. The other quantities are unchecked. Measured with Sc alone, in other stacks: −0.05 V for a whole film of its oxide, with fixed charge taken out (Adachi et al., ECS Transactions 11(4), 157, 2007). Measured with Sr alone, in other stacks: the most negative of five caps of unknown dose (Kirsch et al., Applied Physics Letters, 2008), whose shifts were 0.25 to 0.6 V in size (Sivasubramani et al., VLSI Symposium 2007).", "limits": "There is no silicon channel, gate metal or fixed charge, and the layer was put at the interface by hand. The potentials have no explicit long-range electrostatics. PET-MAD's energies favour large dipoles more than r²SCAN's do, so it probably exaggerates differences between layers. The slab's free faces can set its gap. The melt's height is fixed by an assumed volume for each oxide, which the added thickness mostly repeats.", "note": "This is one small glass. Its step scatters from glass to glass by 0.6 to 1.2 V, depending on the layer, so only the mean of many is a prediction. A state's shares are as the DFT code divides it among the atoms, and another division would give other shares.", "zero_of_the_shifts": "The blank only adds HfO₂ to HfO₂, which should shift nothing, yet its vacuum step lies 0.26 ± 0.05 V from that of the stack with no layer, for an unknown cause. So the zero of these shifts is unsure by about that much, and those from the blank were mostly more negative than the measured ones.", "threshold_shift_of_all_cells_V": {"mean": -0.955, "standard_error": 0.077, "cells": 127, "mean_from_the_stack_with_no_layer": -0.691}, "r2SCAN": {"vacuum_step_hafnia_less_silica_eV": 0.03, "slab_gap_eV": 3.822, "highest_filled_state_shares": {"O": 0.95, "Si": 0.0, "Hf": 0.05, "Sr": 0.0, "Sc": 0.0}, "lowest_empty_state_shares": {"O": 0.63, "Si": 0.09, "Hf": 0.15, "Sr": 0.09, "Sc": 0.04}, "threshold_shift_V": -2.416, "largest_force_left_eV_per_angstrom": 0.06, "dopants": {"Sc": {"effective_coordination_number": 3.97, "oxygen_bond_angstrom": 2.002, "share_of_its_oxygens_on_Si": 0.62, "share_of_its_oxygens_on_Hf": 0.25}, "Sr": {"effective_coordination_number": 5.94, "oxygen_bond_angstrom": 2.596, "share_of_its_oxygens_on_Si": 0.5, "share_of_its_oxygens_on_Hf": 0.58}}, "Si_O_Si_bridges": 41, "oxygens_on_one_Si": 14, "O_O_bonds": 0}, "structure_from_the_learned_potentials": {"cell_angstrom": [10.5, 10.5, 29.0], "elements": "O Si Si Si O O O Si O O O Si Si O Si O Si Si Si O Si O O Si O O O Si Si O O O O O Si O O Si O O Si O O O O Si O O Si O O O O Si O Si O O O Si Si O O Si O O O O O O O O Hf O O Hf O O O O Hf O O Hf Hf O Hf O O O Hf O Hf O O O O O Hf O Hf O O O Hf O O Hf O O Hf Hf O O Hf O O O O Hf Hf O O O O Hf O Hf O O Hf O O O Hf O O O Hf O Hf O O Hf O Sr O O O Sr O O O Sr Sr Sr O O Sr Sc Sc", "tags": "11100011111001000110111001011001110001011000001100101011000001110010000121212211121221122211111221212111221211112122221122111122221211222222112111111111111111111", "positions_angstrom": [[3.994, 3.387, 12.366], [6.91, 4.753, 11.132], [6.554, 7.104, 9.127], [1.159, 3.825, 5.911], [6.919, 7.622, 5.926], [6.469, 1.469, 6.148], [10.476, 4.36, 9.901], [9.595, 3.573, 10.974], [7.685, 9.724, 13.55], [7.572, 0.511, 11.207], [5.809, 7.842, 10.344], [8.874, 3.632, 6.236], [10.361, 4.846, 8.411], [3.989, 9.372, 11.121], [3.841, 4.795, 5.714], [1.033, 4.197, 7.497], [7.846, 0.888, 6.825], [8.367, 1.05, 9.905], [3.472, 10.433, 10.081], [4.77, 3.497, 5.316], [0.461, 7.232, 14.722], [9.886, 0.481, 10.2], [1.127, 8.694, 15.297], [8.081, 8.376, 6.81], [1.217, 0.791, 8.147], [1.657, 6.13, 14.809], [1.856, 8.238, 7.328], [4.769, 8.047, 11.59], [0.594, 10.42, 9.315], [8.982, 2.022, 6.53], [10.392, 9.069, 8.78], [6.131, 3.347, 10.797], [7.12, 5.733, 9.83], [4.79, 6.254, 17.405], [2.26, 1.358, 7.045], [3.602, 4.779, 7.314], [3.718, 9.927, 8.538], [7.763, 0.726, 12.852], [2.317, 4.683, 5.122], [8.65, 2.627, 10.032], [4.545, 2.948, 10.926], [7.567, 8.204, 8.37], [1.594, 2.268, 5.896], [10.159, 4.002, 5.284], [4.715, 6.122, 5.393], [6.066, 3.047, 6.199], [6.228, 5.432, 12.434], [4.132, 1.376, 10.561], [0.318, 7.854, 7.804], [0.245, 6.421, 8.577], [2.74, 9.776, 13.607], [8.157, 9.908, 6.269], [3.732, 8.045, 15.636], [4.162, 3.597, 8.256], [6.648, 1.68, 13.453], [6.332, 9.089, 14.19], [7.372, 3.883, 5.674], [3.384, 2.216, 7.857], [7.768, 0.681, 8.411], [3.17, 9.232, 7.162], [5.41, 7.195, 6.403], [3.878, 3.9, 9.789], [0.124, 3.083, 12.058], [2.72, 9.209, 15.087], [5.585, 6.609, 7.918], [2.811, 0.039, 6.268], [1.83, 10.331, 10.384], [9.612, 7.793, 6.683], [8.996, 4.578, 7.559], [4.389, 8.449, 6.471], [5.712, 3.369, 7.77], [3.84, 6.801, 11.96], [4.214, 10.452, 23.449], [6.451, 1.429, 17.879], [5.686, 10.453, 22.064], [4.832, 0.516, 17.094], [2.921, 8.71, 23.821], [8.206, 6.952, 21.87], [4.727, 3.629, 18.919], [6.188, 9.414, 17.582], [1.552, 1.475, 16.685], [8.21, 3.452, 21.871], [1.781, 8.778, 20.21], [4.214, 3.453, 23.452], [6.798, 5.206, 22.356], [9.196, 3.873, 14.951], [1.327, 6.941, 19.614], [5.681, 6.954, 22.062], [0.115, 1.702, 23.872], [0.114, 8.704, 23.875], [6.775, 10.432, 19.385], [9.283, 1.1, 13.343], [10.023, 1.489, 18.798], [6.704, 1.702, 20.309], [0.938, 2.951, 18.002], [2.961, 10.454, 21.864], [5.362, 8.702, 23.877], [1.725, 7.079, 17.731], [9.466, 3.452, 23.452], [4.848, 2.265, 15.957], [1.548, 5.207, 22.35], [1.602, 1.771, 20.199], [10.337, 7.504, 13.276], [9.983, 1.223, 16.748], [1.551, 1.705, 22.349], [0.43, 6.956, 22.059], [7.678, 7.027, 17.777], [6.801, 1.703, 22.357], [3.177, 1.62, 18.059], [8.73, 10.451, 18.906], [4.875, 4.064, 16.846], [7.947, 6.917, 19.766], [5.686, 3.454, 22.065], [7.035, 5.199, 20.106], [1.55, 8.705, 22.348], [0.435, 10.455, 22.058], [0.112, 5.204, 23.875], [5.359, 5.204, 23.878], [9.894, 6.963, 19.279], [2.655, 3.429, 19.18], [9.464, 6.954, 23.452], [8.212, 10.447, 21.872], [1.748, 5.062, 20.086], [5.559, 10.144, 15.154], [6.842, 4.082, 17.209], [2.625, 0.064, 19.651], [2.959, 3.455, 21.868], [9.469, 10.451, 23.451], [8.172, 5.206, 23.826], [8.175, 1.705, 23.827], [2.952, 6.26, 16.346], [2.919, 5.209, 23.821], [5.508, 8.543, 12.933], [8.8, 3.036, 18.809], [6.799, 8.704, 22.355], [2.954, 6.963, 21.866], [0.433, 3.456, 22.06], [2.922, 1.706, 23.82], [4.211, 6.955, 23.45], [5.362, 1.703, 23.878], [6.073, 7.619, 16.852], [4.332, 5.1, 15.094], [8.172, 8.703, 23.828], [6.822, 3.36, 19.183], [2.96, 10.46, 16.131], [4.128, 1.344, 13.789], [4.522, 10.3, 19.128], [8.45, 4.523, 11.68], [2.86, 4.452, 17.345], [0.487, 9.749, 12.654], [6.906, 8.552, 20.195], [9.789, 6.87, 15.773], [1.098, 0.013, 18.265], [9.657, 4.789, 17.158], [7.614, 2.07, 15.75], [8.345, 6.005, 13.825], [1.589, 2.1, 14.821], [6.8, 7.738, 15.002], [9.906, 8.858, 17.3], [4.334, 5.272, 13.094], [10.392, 2.698, 13.953]]}, "structure_after_r2SCAN": {"cell_angstrom": [10.5, 10.5, 29.0], "elements": "O Si Si Si O O O Si O O O Si Si O Si O Si Si Si O Si O O Si O O O Si Si O O O O O Si O O Si O O Si O O O O Si O O Si O O O O Si O Si O O O Si Si O O Si O O O O O O O O Hf O O Hf O O O O Hf O O Hf Hf O Hf O O O Hf O Hf O O O O O Hf O Hf O O O Hf O O Hf O O Hf Hf O O Hf O O O O Hf Hf O O O O Hf O Hf O O Hf O O O Hf O O O Hf O Hf O O Hf O Sr O O O Sr O O O Sr Sr Sr O O Sr Sc Sc", "tags": "11100011111001000110111001011001110001011000001100101011000001110010000121212211121221122211111221212111221211112122221122111122221211222222112111111111111111111", "positions_angstrom": [[3.958, 3.276, 12.37], [6.848, 4.708, 11.119], [6.555, 7.09, 9.129], [1.159, 3.825, 5.911], [6.919, 7.622, 5.926], [6.469, 1.469, 6.148], [10.422, 4.33, 9.895], [9.54, 3.537, 10.972], [7.633, 9.442, 13.421], [7.548, 0.341, 11.124], [5.792, 7.811, 10.336], [8.874, 3.632, 6.236], [10.361, 4.846, 8.411], [4.005, 9.322, 11.138], [3.841, 4.795, 5.714], [1.033, 4.197, 7.497], [7.846, 0.888, 6.825], [8.361, 1.005, 9.902], [3.473, 10.374, 10.095], [4.77, 3.497, 5.316], [0.496, 6.797, 14.646], [9.898, 0.5, 10.18], [1.126, 8.266, 15.24], [8.081, 8.376, 6.81], [1.217, 0.791, 8.147], [1.76, 5.766, 14.653], [1.856, 8.238, 7.328], [4.702, 7.919, 11.556], [0.6, 10.419, 9.321], [8.982, 2.022, 6.53], [10.392, 9.069, 8.78], [6.102, 3.286, 10.775], [7.086, 5.7, 9.824], [4.722, 5.864, 17.386], [2.26, 1.358, 7.045], [3.602, 4.779, 7.314], [3.718, 9.927, 8.538], [7.735, 0.467, 12.774], [2.317, 4.683, 5.122], [8.589, 2.584, 10.051], [4.521, 2.888, 10.924], [7.567, 8.204, 8.37], [1.594, 2.268, 5.896], [10.159, 4.002, 5.284], [4.715, 6.122, 5.393], [6.066, 3.047, 6.199], [6.126, 5.335, 12.419], [4.118, 1.319, 10.553], [0.318, 7.854, 7.804], [0.245, 6.421, 8.577], [2.711, 9.404, 13.557], [8.157, 9.908, 6.269], [3.732, 7.644, 15.57], [4.162, 3.597, 8.256], [6.633, 1.417, 13.4], [6.322, 8.803, 14.149], [7.372, 3.883, 5.674], [3.384, 2.216, 7.857], [7.768, 0.681, 8.411], [3.17, 9.232, 7.162], [5.41, 7.195, 6.403], [3.865, 3.865, 9.794], [0.042, 3.017, 12.065], [2.713, 8.804, 15.026], [5.585, 6.609, 7.918], [2.811, 0.039, 6.268], [1.832, 10.267, 10.381], [9.612, 7.793, 6.683], [8.996, 4.578, 7.559], [4.389, 8.449, 6.471], [5.712, 3.369, 7.77], [3.752, 6.661, 11.806], [4.166, 9.945, 23.385], [6.406, 0.989, 17.833], [5.638, 9.946, 22.0], [4.771, 0.133, 17.054], [2.873, 8.203, 23.757], [8.158, 6.445, 21.805], [4.668, 3.162, 18.839], [6.077, 8.968, 17.531], [1.478, 1.025, 16.608], [8.161, 2.946, 21.806], [1.71, 8.294, 20.142], [4.166, 2.946, 23.387], [6.75, 4.699, 22.291], [9.152, 3.472, 14.952], [1.263, 6.445, 19.598], [5.633, 6.447, 21.997], [0.067, 1.195, 23.808], [0.066, 8.197, 23.81], [6.705, 9.94, 19.331], [9.276, 0.795, 13.225], [9.957, 0.991, 18.717], [6.646, 1.203, 20.251], [0.873, 2.493, 17.933], [2.912, 9.947, 21.799], [5.314, 8.195, 23.813], [1.67, 6.643, 17.711], [9.418, 2.946, 23.388], [4.772, 1.884, 15.918], [1.499, 4.7, 22.286], [1.552, 1.283, 20.131], [10.297, 7.107, 13.242], [9.926, 0.759, 16.662], [1.503, 1.198, 22.284], [0.382, 6.449, 21.995], [7.625, 6.585, 17.699], [6.753, 1.196, 22.293], [3.104, 1.17, 17.991], [8.665, 9.96, 18.813], [4.841, 3.677, 16.787], [7.877, 6.424, 19.705], [5.638, 2.947, 22.0], [6.983, 4.707, 20.037], [1.502, 8.198, 22.283], [0.387, 9.948, 21.994], [0.064, 4.697, 23.81], [5.311, 4.697, 23.813], [9.832, 6.434, 19.225], [2.598, 2.955, 19.097], [9.416, 6.447, 23.387], [8.164, 9.94, 21.807], [1.693, 4.566, 20.027], [5.573, 9.866, 15.113], [6.798, 3.653, 17.165], [2.561, -0.419, 19.591], [2.91, 2.948, 21.803], [9.42, 9.944, 23.386], [8.124, 4.699, 23.761], [8.127, 1.198, 23.762], [2.915, 5.864, 16.336], [2.87, 4.702, 23.756], [5.41, 8.262, 12.955], [8.729, 2.529, 18.722], [6.751, 8.196, 22.29], [2.906, 6.456, 21.801], [0.385, 2.949, 21.995], [2.874, 1.199, 23.756], [4.163, 6.448, 23.386], [5.314, 1.196, 23.813], [6.023, 7.204, 16.784], [4.362, 4.774, 15.055], [8.124, 8.196, 23.763], [6.752, 2.858, 19.129], [2.923, 10.041, 16.075], [4.079, 1.07, 13.725], [4.466, 9.893, 19.096], [8.387, 4.482, 11.665], [2.798, 4.032, 17.264], [0.449, 9.369, 12.675], [6.846, 8.059, 20.13], [9.873, 6.371, 15.728], [1.041, -0.448, 18.183], [9.596, 4.338, 17.186], [7.578, 1.656, 15.727], [8.289, 5.637, 13.903], [1.53, 1.656, 14.732], [6.822, 7.461, 14.957], [9.918, 8.326, 17.297], [4.205, 5.176, 13.086], [10.362, 2.379, 13.902]]}, "run_times": ["melt and quench of 2 cells with the learned potential PET-MAD, 64 runs (161 atoms): 1,983 to 5,101 s each on 4 vCPUs (AMD EPYC, Intel Xeon).", "r²SCAN relaxation, 127 runs (161 atoms): 94 to 748 s each on 16 vCPUs (AMD EPYC, Intel Xeon).", "HSE06 single point, 4 runs (161 atoms): 388 to 964 s each on 16 vCPUs (AMD EPYC, Intel Xeon)."]}